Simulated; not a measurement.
{"formula": "AcCoC2", "space_group": "Amm2", "property": "magnetic ground state among collinear orders", "method": {"name": "r²SCAN", "program": "dft", "known_error": "On metals of V to Ni other than oxides and halides in our tests, it told rightly whether a magnet has a net moment or is an antiferromagnet in 82 of 96, made strong magnets' net moments 14% too large on average, and gave moments to 13 of 22 that have no magnetic order."}, "notes": ["The moments are spins alone, and a site's is that within a sphere whose radius is about 0.4 of its atom's shortest bond.", "The values with spin–orbit coupling rest on a further run, with no atom moved and the spins started along c. All the others leave it out.", "r²SCAN puts the magnetic metals Cr, Fe and Co too low in energy beside many of their compounds, so one that has been made can seem unstable, most of all where that element is among its competing phases.", "Plain r²SCAN's moments in the antiferromagnetic metals that we tested were about right where the measured ones are large, but 1 to 2 μB too high where those are about 2 μB or less. Plain r²SCAN also gives moments, small or large, to many metals that have no magnetic order."], "caution": "Some of these results are doubtful; see the notes after them.", "values": {"magnetic_order": "antiferromagnetic", "kind_of_order_is_decided_in_this_method": false, "net_moment_μB_per_formula_unit": 0.0, "site_moments_μB": {"Co": [0.24, -0.24]}, "with_spin_orbit": {"sizes_of_spin_moments_μB": {"Co": 0.18}}, "without_it_on_the_same_k_points": {"sizes_of_spin_moments_μB": {"Co": 0.24}}}, "structure": {"cell": {"a": 4.123, "b": 4.573, "c": 6.216}, "sites": [["Ac", "2a", 0, 0, 0], ["Co", "2b", 0.5, 0, 0.3879], ["C", "4e", 0.5, 0.15, 0.6896]], "relaxed_in": "r²SCAN", "starting_structure": "a calculated one, made by putting other elements into a structure from the Materials Project or the Crystallography Open Database and relaxing it with the learned potential PET-OMat"}, "ground_state": {"method": "r²SCAN", "program": "dft", "energy_above_hull_meV_per_atom": 30}, "notes_on_the_results": {"notes": ["Another structure of this formula, one built by analogy with a form of LaCoC₂, in space group Cc, lies 11 meV per atom below the crystal.", "The magnetic order is undecided, since the lowest states are too close to rank with confidence. The values are for one of them. Spins are opposed in half of the Co–Co pairs at 3.86 Å and in all at 4.12 Å. The spins form alternating (111) layers, 2.7 Å apart. Only some starts reach its moments, and DFT often gives such a metal moments that the real one lacks, so this one's may not be real.", "This is the lowest state found from eight collinear starts. With the full k-points, and relaxed only where that promised a gain, this state lies 0.5 meV per Co below the state without moments. Relaxing this order promised next to no gain, so its structure is the one to which the parallel start relaxed."]}}